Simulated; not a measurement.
{"material": "amorphous SiO₂/largely crystalline HfO₂ with an oxide layer of 50% La and 50% Mo", "family": "dipole layers between amorphous silica and largely crystalline hafnia", "design": {"dopant": "La", "codopant": "Mo", "share": 50}, "added_cations_1e14_per_cm2": {"La": 3.63, "Mo": 3.63}, "method": "Learned potentials made this structure. NEP89 quenched the two films, and PET-MAD relaxed them, and then, with every mass set to 25 u, melted the middle of the stack at 5000 K, held it at 3200 K for 4.5 ps, cooled it to 1400 K in 9 ps and then to 100 K, and relaxed it. r²SCAN at 500 eV (PAW, Γ point, dipole correction) then relaxed it for up to 12 steps, towards 0.12 eV/Å. Atoms tagged 0 stayed where the potentials put them, and those tagged 2 moved as one body. The undoped stacks' and crystalline oxides' values were calculated beforehand in the DFT code, with the same PAW files. A threshold shift is the vacuum step of a blank, which is the same stack with a layer of HfO₂, less this stack's.", "check_against_measurements": "This method missed its check: for six elements, differences between mean shifts were 0.32 V off, where 0.25 was allowed and predicting no change gives 0.44. That supports a large change's direction, and not its size. The other quantities are unchecked. No measured shift was compared for Mo.", "limits": "There is no silicon channel, gate metal or fixed charge, and the layer was put at the interface by hand. The potentials have no explicit long-range electrostatics. PET-MAD's energies favour large dipoles more than r²SCAN's do, so it probably exaggerates differences between layers. The slab's free faces can set its gap. The melt's height is fixed by an assumed volume for each oxide, which the added thickness mostly repeats.", "note": "This is one small glass. Its step scatters from glass to glass by 0.6 to 1.2 V, depending on the layer, so only the mean of many is a prediction. A state's shares are as the DFT code divides it among the atoms, and another division would give other shares.", "zero_of_the_shifts": "The blank only adds HfO₂ to HfO₂, which should shift nothing, yet its vacuum step lies 0.26 ± 0.05 V from that of the stack with no layer, for an unknown cause. So the zero of these shifts is unsure by about that much, and those from the blank were mostly more negative than the measured ones.", "threshold_shift_of_all_cells_V": {"mean": -0.446, "standard_error": 0.066, "cells": 127, "mean_from_the_stack_with_no_layer": -0.179}, "r2SCAN": {"vacuum_step_hafnia_less_silica_eV": -1.314, "slab_gap_eV": 2.489, "highest_filled_state_shares": {"O": 0.95, "Si": 0.0, "Hf": 0.05, "Mo": 0.0, "La": 0.0}, "lowest_empty_state_shares": {"O": 0.4, "Si": 0.0, "Hf": 0.03, "Mo": 0.55, "La": 0.02}, "threshold_shift_V": 0.518, "largest_force_left_eV_per_angstrom": 0.072, "dopants": {"La": {"effective_coordination_number": 5.64, "oxygen_bond_angstrom": 2.447, "share_of_its_oxygens_on_Si": 0.24, "share_of_its_oxygens_on_Hf": 0.52}, "Mo": {"effective_coordination_number": 4.18, "oxygen_bond_angstrom": 1.799, "share_of_its_oxygens_on_Si": 0.24, "share_of_its_oxygens_on_Hf": 0.41}}, "Si_O_Si_bridges": 44, "oxygens_on_one_Si": 8, "O_O_bonds": 0}, "structure_from_the_learned_potentials": {"cell_angstrom": [10.5, 10.5, 30.0], "elements": "O Si O O Si O O O Si O O O Si Si O O Si O O Si Si Si O O O O O O O Si Si O O Si O Si Si O Si O O O O O O O Si O O Si O Si O Si O Si O O O Si O O O Si O O Si Si O O O O O O Hf O O Hf O Hf O Hf O O Hf O O O O O O Hf O O Hf Hf O O Hf O Hf O O O O O O Hf Hf Hf O Hf O Hf Hf O Hf O O O O Hf O O O Hf Hf O O Hf O O O Hf O O Hf O O O Hf O O O O O Mo La O La O O O O Mo O Mo O O O La O O O O O Mo La O O", "tags": "11101001111001111000000001101101110011010000100011111010011010010000101122212222121121212211212111112211211111222112112211221221122212111222122111111111111111111111111111", "positions_angstrom": [[1.96, 10.008, 10.718], [9.707, 9.194, 12.124], [5.931, 6.114, 9.114], [5.727, 4.44, 7.29], [4.825, 8.576, 11.447], [9.86, 3.636, 5.89], [4.069, 10.345, 7.629], [7.593, 7.657, 10.311], [1.972, 1.131, 10.838], [6.986, 3.891, 9.707], [8.478, 8.282, 12.674], [3.89, 1.062, 5.286], [5.192, 7.603, 6.074], [5.881, 1.103, 11.025], [0.641, 5.247, 10.094], [3.217, 5.759, 9.143], [1.644, 6.191, 9.239], [2.062, 2.992, 5.639], [9.553, 6.292, 6.048], [6.739, 4.906, 8.448], [4.602, 10.347, 6.084], [10.162, 10.208, 6.516], [0.714, 2.523, 7.827], [4.682, 3.587, 5.202], [3.867, 2.398, 7.545], [1.415, 4.196, 18.495], [2.226, 1.297, 12.476], [0.279, 1.008, 5.719], [8.873, 2.241, 8.99], [8.497, 8.63, 9.377], [3.622, 2.554, 5.925], [1.706, 7.581, 10.033], [5.044, 1.914, 12.14], [7.424, 7.306, 11.894], [6.201, 0.14, 6.251], [4.479, 6.776, 8.918], [1.932, 8.538, 11.284], [0.472, 1.419, 10.271], [4.22, 1.172, 8.571], [3.11, 1.444, 9.74], [7.399, 4.626, 5.314], [4.439, 8.884, 5.376], [8.222, 4.952, 7.761], [5.248, 6.187, 5.28], [5.583, 1.283, 9.421], [1.017, 6.368, 7.756], [5.783, 4.693, 5.698], [9.318, 7.638, 8.384], [0.669, 8.327, 12.297], [0.283, 4.231, 11.282], [6.009, 3.229, 14.266], [4.827, 2.303, 13.715], [10.021, 10.409, 13.09], [8.778, 4.847, 6.215], [5.528, 10.037, 11.349], [7.301, 9.563, 6.754], [8.658, 9.953, 5.975], [0.552, 4.603, 12.893], [5.858, 7.661, 12.286], [10.303, 7.266, 7.14], [7.408, 1.684, 11.133], [10.142, 0.188, 8.07], [4.367, 7.405, 7.445], [8.12, 2.876, 10.266], [7.586, 9.566, 8.357], [0.325, 8.695, 6.486], [10.347, 1.604, 8.838], [0.586, 2.57, 6.211], [9.291, 3.642, 11.134], [6.732, 8.081, 6.352], [9.412, 9.411, 10.501], [4.493, 8.014, 9.967], [8.74, 9.496, 22.783], [5.24, 6.774, 22.982], [1.741, 8.248, 24.368], [2.979, 8.349, 16.316], [3.482, 1.852, 24.792], [10.487, 0.411, 23.262], [5.233, 4.244, 22.786], [10.487, 5.66, 23.269], [1.893, 6.781, 19.586], [5.242, 8.247, 24.373], [0.138, 0.321, 21.147], [2.061, 0.577, 16.259], [6.988, 0.41, 23.269], [1.514, 9.261, 18.853], [6.986, 1.849, 24.797], [6.971, 2.921, 21.022], [10.49, 9.543, 24.735], [1.738, 6.773, 22.98], [8.308, 3.898, 16.373], [9.228, 5.678, 17.196], [1.737, 1.524, 22.976], [8.52, 2.508, 18.87], [8.734, 2.996, 24.373], [4.04, 6.501, 19.45], [5.39, 7.237, 17.912], [9.204, 10.3, 18.63], [8.632, 3.821, 20.714], [5.687, 8.881, 15.782], [1.734, 2.996, 24.37], [6.993, 9.543, 24.746], [0.206, 3.079, 20.718], [3.942, 8.311, 20.358], [3.49, 7.104, 24.792], [5.499, 9.853, 18.456], [3.406, 5.581, 21.179], [5.075, 3.377, 20.67], [0.607, 0.192, 17.602], [1.604, 4.694, 20.576], [10.486, 1.849, 24.793], [3.488, 5.66, 23.267], [8.739, 6.774, 22.981], [1.222, 7.596, 17.547], [1.859, 8.695, 20.724], [8.737, 1.527, 22.98], [8.954, 6.796, 20.276], [3.125, 6.116, 17.458], [3.492, 9.546, 24.744], [10.491, 7.101, 24.796], [4.903, 1.619, 19.689], [8.865, 9.874, 20.577], [5.245, 9.494, 22.787], [5.238, 1.523, 22.983], [7.507, 5.615, 21.135], [8.741, 8.247, 24.37], [6.987, 5.659, 23.27], [7.71, 8.322, 19.878], [7.878, 6.706, 16.264], [3.487, 0.41, 23.266], [6.978, 4.292, 24.747], [1.744, 9.495, 22.783], [2.957, 3.112, 20.78], [5.234, 2.998, 24.372], [9.735, 7.325, 18.324], [8.825, 5.064, 19.056], [1.656, 1.617, 20.587], [8.728, 4.246, 22.789], [6.992, 7.1, 24.798], [1.734, 4.245, 22.786], [5.154, 10.229, 20.335], [10.48, 4.292, 24.743], [3.483, 4.295, 24.744], [3.127, 0.128, 21.084], [0.604, 5.935, 16.593], [7.021, 0.127, 21.108], [1.71, 3.114, 13.302], [6.924, 5.219, 14.449], [0.363, 9.014, 16.418], [4.246, 0.968, 17.048], [1.807, 4.03, 15.406], [3.332, 8.449, 12.178], [0.682, 2.111, 14.225], [3.736, 3.373, 17.174], [4.623, 7.6, 16.303], [6.947, 1.248, 16.845], [2.383, 4.446, 16.996], [9.801, 1.467, 16.54], [7.635, 5.823, 12.435], [10.281, 8.274, 20.867], [1.469, 10.165, 14.277], [1.588, 3.212, 11.344], [10.38, 5.566, 21.192], [1.755, 1.402, 18.694], [5.118, 4.822, 19.382], [4.382, 1.134, 14.712], [8.344, 2.247, 17.167], [7.532, 8.863, 17.554], [4.831, 6.27, 15.179], [3.49, 3.364, 13.559]]}, "structure_after_r2SCAN": {"cell_angstrom": [10.5, 10.5, 30.0], "elements": "O Si O O Si O O O Si O O O Si Si O O Si O O Si Si Si O O O O O O O Si Si O O Si O Si Si O Si O O O O O O O Si O O Si O Si O Si O Si O O O Si O O O Si O O Si Si O O O O O O Hf O O Hf O Hf O Hf O O Hf O O O O O O Hf O O Hf Hf O O Hf O Hf O O O O O O Hf Hf Hf O Hf O Hf Hf O Hf O O O O Hf O O O Hf Hf O O Hf O O O Hf O O Hf O O O Hf O O O O O Mo La O La O O O O Mo O Mo O O O La O O O O O Mo La O O", "tags": "11101001111001111000000001101101110011010000100011111010011010010000101122212222121121212211212111112211211111222112112211221221122212111222122111111111111111111111111111", "positions_angstrom": [[2.025, 10.094, 11.04], [9.762, 9.211, 12.069], [5.926, 6.105, 9.118], [5.727, 4.44, 7.29], [4.856, 8.565, 11.448], [9.86, 3.636, 5.89], [4.069, 10.345, 7.629], [7.595, 7.688, 10.303], [1.978, 1.194, 10.834], [6.929, 3.85, 9.672], [8.489, 8.383, 12.653], [3.89, 1.062, 5.286], [5.192, 7.603, 6.074], [5.872, 1.115, 11.018], [0.51, 5.565, 10.124], [3.185, 5.813, 9.204], [1.632, 6.334, 9.244], [2.062, 2.992, 5.639], [9.553, 6.292, 6.048], [6.739, 4.906, 8.448], [4.602, 10.347, 6.084], [10.162, 10.208, 6.516], [0.714, 2.523, 7.827], [4.682, 3.587, 5.202], [3.867, 2.398, 7.545], [1.082, 4.634, 18.16], [2.279, 1.628, 12.376], [0.279, 1.008, 5.719], [8.864, 2.218, 8.984], [8.51, 8.643, 9.363], [3.622, 2.554, 5.925], [1.777, 7.803, 9.892], [4.993, 2.022, 12.011], [7.485, 7.356, 11.888], [6.201, 0.14, 6.251], [4.479, 6.776, 8.918], [1.96, 8.542, 11.301], [0.486, 1.412, 10.267], [4.22, 1.172, 8.571], [3.078, 1.414, 9.695], [7.399, 4.626, 5.314], [4.439, 8.884, 5.376], [8.222, 4.952, 7.761], [5.248, 6.187, 5.28], [5.583, 1.246, 9.411], [1.017, 6.368, 7.756], [5.783, 4.693, 5.698], [9.318, 7.638, 8.384], [0.657, 8.252, 12.225], [0.148, 4.457, 11.221], [5.881, 3.29, 14.189], [4.668, 2.456, 13.555], [10.125, 10.478, 12.932], [8.778, 4.847, 6.215], [5.505, 10.06, 11.405], [7.301, 9.563, 6.754], [8.658, 9.953, 5.975], [0.416, 4.843, 12.8], [5.902, 7.66, 12.3], [10.303, 7.266, 7.14], [7.406, 1.685, 11.131], [10.142, 0.188, 8.07], [4.367, 7.405, 7.445], [8.09, 2.876, 10.238], [7.586, 9.566, 8.357], [0.325, 8.695, 6.486], [10.347, 1.604, 8.838], [0.586, 2.57, 6.211], [9.219, 3.749, 11.034], [6.732, 8.081, 6.352], [9.451, 9.416, 10.452], [4.57, 8.032, 9.951], [8.378, 9.978, 22.421], [4.879, 7.255, 22.62], [1.379, 8.729, 24.006], [2.632, 8.666, 15.861], [3.12, 2.333, 24.43], [10.125, 0.892, 22.9], [4.872, 4.725, 22.424], [10.125, 6.141, 22.907], [1.557, 7.222, 19.264], [4.881, 8.728, 24.011], [-0.238, 0.79, 20.79], [1.895, 0.911, 16.066], [6.626, 0.891, 22.907], [1.197, 9.684, 18.504], [6.624, 2.33, 24.435], [6.607, 3.394, 20.69], [10.129, 10.024, 24.373], [1.376, 7.254, 22.618], [7.967, 4.245, 16.139], [8.921, 6.053, 16.841], [1.375, 2.005, 22.614], [8.225, 2.892, 18.602], [8.373, 3.477, 24.011], [3.719, 6.961, 19.124], [5.049, 7.679, 17.576], [8.856, 10.736, 18.233], [8.279, 4.27, 20.363], [5.373, 9.117, 15.338], [1.373, 3.476, 24.007], [6.632, 10.024, 24.383], [-0.141, 3.564, 20.393], [3.603, 8.765, 20.036], [3.128, 7.585, 24.43], [5.138, 10.274, 18.128], [3.071, 6.033, 20.836], [4.714, 3.844, 20.342], [0.311, 0.611, 17.247], [1.252, 5.165, 20.234], [10.125, 2.33, 24.431], [3.126, 6.141, 22.905], [8.378, 7.255, 22.619], [0.885, 8.014, 17.188], [1.502, 9.139, 20.377], [8.375, 2.008, 22.618], [8.605, 7.244, 19.885], [2.8, 6.56, 17.168], [3.131, 10.027, 24.382], [10.13, 7.582, 24.434], [4.564, 2.06, 19.358], [8.511, 10.332, 20.183], [4.884, 9.975, 22.425], [4.876, 2.004, 22.621], [7.158, 6.09, 20.77], [8.38, 8.728, 24.008], [6.626, 6.14, 22.908], [7.37, 8.776, 19.483], [7.532, 7.03, 15.938], [3.126, 0.891, 22.904], [6.616, 4.773, 24.385], [1.382, 9.976, 22.42], [2.603, 3.572, 20.429], [4.873, 3.479, 24.01], [9.408, 7.728, 17.938], [8.488, 5.489, 18.704], [1.283, 2.087, 20.251], [8.367, 4.727, 22.427], [6.63, 7.581, 24.436], [1.373, 4.726, 22.424], [4.804, 10.664, 20.011], [10.118, 4.773, 24.381], [3.122, 4.776, 24.382], [2.77, 0.596, 20.728], [0.311, 6.325, 16.237], [6.671, 0.576, 20.749], [1.621, 3.384, 13.185], [6.509, 5.417, 14.251], [0.08, 9.433, 16.075], [4.02, 1.461, 16.852], [1.581, 4.394, 15.082], [3.368, 8.339, 12.156], [0.602, 2.308, 14.011], [3.453, 3.874, 16.919], [4.28, 7.908, 15.944], [6.715, 1.524, 16.561], [2.074, 4.893, 16.688], [9.574, 1.948, 16.218], [7.714, 5.877, 12.418], [9.921, 8.743, 20.482], [1.61, 10.413, 14.076], [1.447, 3.459, 11.222], [10.029, 6.047, 20.835], [1.339, 1.886, 18.37], [4.785, 5.275, 19.047], [4.121, 1.278, 14.496], [8.073, 2.582, 16.898], [7.183, 9.264, 17.139], [4.436, 6.495, 14.918], [3.441, 3.625, 13.429]]}, "run_times": ["melt and quench of 2 cells with the learned potential PET-MAD, 64 runs (170 atoms): 2,538 to 6,444 s each on 4 vCPUs (AMD EPYC, Intel Xeon).", "r²SCAN relaxation, 128 runs (170 atoms): 143 to 1,009 s each on 16 vCPUs (AMD EPYC, Intel Xeon).", "HSE06 single point, 4 runs (170 atoms): 505 to 1,265 s each on 16 vCPUs (AMD EPYC, Intel Xeon)."]}